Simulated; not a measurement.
{"formula": "DyNiSb", "space_group": "F-43m", "property": "relaxed structure and ground state", "method": {"name": "BLYP", "program": "our DFT code", "in_general": "The crystal is relaxed with density functional theory in our DFT code, a plane-wave PAW code, using BLYP, a GGA functional, with spin. DFT starts from a learned potential's guess (PET-MAD or PET-OMat) where that lies near the starting structure, and from the starting structure too where the guess goes far. A few collinear magnetic orders are tried wherever a moment survives, and the relaxation keeps the starting symmetry unless such an order lowers it. All this is at 0 K, for perfectly ordered crystals, without zero-point energy, spin–orbit coupling, a Hubbard U or long-range dispersion forces.", "caveats": ["Holding 4f in the core can leave false steps in formation energy against La and Lu, which keep it in the valence. We haven't measured them in BLYP. A frozen 4f shell overstates the lanthanides' contraction. In our r²SCAN tests against measured cells, insulators' volumes were typically 2% too large with Pr or Nd and 1 to 2% too small with Dy to Tm, against 0.5% too large with Y, La or Lu.", "Our PAW files hold the 4f electrons of Dy in the core, as those of a trivalent ion, so its 4f moments and levels are left out unless a method treats that shell by name."]}, "notes": ["Dy is calculated as trivalent, with its 4f electrons held in the core, so their moment and levels are left out. Its PAW file is pslibrary's, regenerated by Quantum ESPRESSO 7.5's atomic code with an added f projector that was set by agreement with VASP.", "Holding 4f in the core can leave false steps in formation energy against La and Lu, which keep it in the valence. We haven't measured them in BLYP. A frozen 4f shell overstates the lanthanides' contraction. In our r²SCAN tests against measured cells, insulators' volumes were typically 2% too large with Pr or Nd and 1 to 2% too small with Dy to Tm, against 0.5% too large with Y, La or Lu."], "values": {"volume_Å3_per_atom": 22.55, "density_g_per_cm3": 8.42, "formation_energy_eV_per_atom": -0.87, "band_gap_eV": 0.3, "least_direct_gap_eV": 1.04, "magnetic_order_without_4f_moments": "none"}, "structure": {"cell": {"a": 6.468}, "sites": [["Dy", "4a", 0, 0, 0], ["Ni", "4c", 0.25, 0.25, 0.25], ["Sb", "4b", 0.5, 0.5, 0.5]], "relaxed_in": "BLYP", "starting_structure": "a measured one from the Crystallography Open Database", "before_relaxation": {"space_group": "F-43m", "cell": {"a": 6.308}, "sites": [["Dy", "4a", 0, 0, 0], ["Ni", "4c", 0.25, 0.25, 0.25], ["Sb", "4b", 0.5, 0.5, 0.5]]}}, "measured": ["Measured at an unlisted temperature: a = 6.308 Å (Proc. Rare Earth Res. Conf., 11th 2, 642, 1974; COD 1524279). The relaxed volume is 7.8% larger."], "notes_on_the_results": {"notes": ["Relaxed DyNiSb: space group F-43m, 3 atoms in the primitive cell, 22.55 Å³ per atom, 8.42 g/cm³", "Neighbours: Dy has 4 Ni at 2.80 Å and 6 Sb at 3.23 Å. Ni has 4 Sb at 2.80 Å and 4 Dy at 2.80 Å. Sb has 4 Ni at 2.80 Å and 6 Dy at 3.23 Å.", "Formation energy: −0.870 eV per atom, from hcp Dy (space group P6_3/mmc), ferromagnetic fcc Ni (space group Fm-3m) and rhombohedral Sb (space group R-3m).", "Magnetism: no moments survive from a start with parallel spins. Dy's 4f moment is left out, since its 4f electrons are held in the core.", "Band gap (BLYP): 0.30 eV, indirect, from Γ to X. The least direct gap is 1.04 eV, at a point near k = (0.09, 0.06, 0). Here k is in the reciprocal axes of the conventional cell."]}, "run_times": {"this_calculation": ["Our DFT code, BLYP single point, 4 runs (3 atoms): from 2 s (5×5×5 k-mesh, spin-polarised) to 3 s (8×8×8 k-mesh) on 4 vCPUs, summing to 9 s.", "Our DFT code, BLYP relaxation (3 atoms, 7×7×7 k-mesh, 6 steps): 5 s on 4 vCPUs (AMD EPYC).", "Our DFT code, BLYP single point with band energies, 4 runs (3 atoms, 7×7×7 k-mesh): from 2 s (bands at 12 k-points) to 3 s (bands at 72 k-points) on 4 vCPUs (AMD EPYC), summing to 9 s.", "Together these used 92 vCPU-seconds."]}}